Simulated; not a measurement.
{"formula": "LaPd3Zn9", "space_group": "C2/m", "property": "orbital make-up of the electronic states", "method": {"name": "r²SCAN, with Löwdin's projections of the states", "program": "our DFT code", "known_error": "In our tests on 61 crystals, our DFT code and VASP agreed within 0.05 eV on a centre and 1 point on a share nine times in ten, but another choice of orbitals often changes a share by 10 to 60% of itself, and typically moves a centre by 0.1 eV, or by 0.3 for an early metal's d and 0.7 for a metal's p."}, "notes": ["Our DFT code projects the states on free atoms' orbitals, made orthogonal by Löwdin's method, and our own script averages over energy, so counts and shares are approximate.", "A shell's centre is the mean energy of the middle 80% of its filled states, over all its element's atoms, and its marks are the means around their 10% and 90% points. Its count includes its share of the bonds, so a formally empty shell has one too.", "In our tests against measurement (in arXiv:1505.05245 and arXiv:2007.11150), r²SCAN put the d states of Zn and Cd 1.6 to 3.2 eV too high.", "Energies are from the Fermi level, and states are counted down to −12 eV, or −17 for La 5d and Zn 3d. A shell may have gaps between its marks, so its centre is a mean and needn't be a level. Weight in a distant band can pull a mark far out, and the centre too.", "Densities of states are of both spins, and are converged to about 5%, except beside narrow peaks and in dips. Those at the Fermi level are averaged over about 0.1 eV, so beside a steep edge they take in its tail.", "The d shell of La is wide enough to take in part of the neighbours' states, so its weight in the filled states and at the Fermi level can be too high.", "The f shell of La is empty in the free atom, so its count is mixed in from other states, and its weight in the filled states and at the Fermi level depends much on the projection."], "caution": "Some of these results are doubtful; see the notes after them.", "structure": {"cell": {"a": 5.259, "b": 12.62, "c": 6.768, "beta": 111.38}, "sites": [["La", "2a", 0, 0, 0], ["Pd", "2c", 0, 0, 0.5], ["Pd", "4e", 0.25, 0.25, 0], ["Zn", "2d", 0, 0.5, 0.5], ["Zn", "8j", 0.1056, 0.3869, 0.2247], ["Zn", "8j", 0.1583, 0.1791, 0.3491]], "relaxed_in": "r²SCAN", "starting_structure": "a calculated one from the Alexandria database"}, "values": {"filled_shells": {"La 5d": {"electrons_per_atom": 2.9, "centre_eV": -2.31, "lower_mark_eV": -6.4, "upper_mark_eV": -0.2}, "La 4f": {"electrons_per_atom": 0.2, "centre_eV": -2.18, "lower_mark_eV": -5.9, "upper_mark_eV": -0.2}, "Pd 4d": {"electrons_per_atom": 9.5, "centre_eV": -3.45, "lower_mark_eV": -5.4, "upper_mark_eV": -1.9}, "Zn 3d": {"electrons_per_atom": 10.0, "centre_eV": -7.49, "lower_mark_eV": -8.0, "upper_mark_eV": -7.0}}, "states_at_the_fermi_level_per_eV_per_atom": 0.46, "mean_states_per_eV_per_atom_in_ranges_from_the_fermi_level": {"−1.5 to 0 eV": 0.37, "−0.3 to 0 eV": 0.42, "0 to 0.3 eV": 0.44, "0 to 1.5 eV": 0.35}, "shares_at_the_fermi_level_percent": {"La 5d": 28, "Pd 4d": 11, "Zn 3d": 2, "La 4f": 1, "the rest": 58}, "states_at_the_fermi_level_per_eV_per_atom_of_its_element": {"La 5d": 1.64, "La 4f": 0.087, "Pd 4d": 0.22, "Zn 3d": 0.01}}, "ground_state": {"method": "r²SCAN", "program": "our DFT code", "energy_above_hull_meV_per_atom": 68, "magnetic_order": "none"}, "notes_on_the_results": {"notes": ["Within 1.5 eV of the Fermi level the density of states, per eV and atom and averaged over about 0.1 eV, is highest (0.46) at −0.45 eV. Within 1.5 eV of the Fermi level it is lowest (0.25) at +1.20 eV.", "The rest of the states lies in shells that aren't named, such as most elements' outer s, or in no orbital, as between the atoms. At the Fermi level it is so large that the named shells are a poor description. Most metals' empty p shells aren't projected on, so their neighbours' counts and shares take in part of that weight."]}, "run_times": {"this_property": ["Our DFT code, r²SCAN single point with density of states (13 atoms, 384 k-points, 2,475-point k-mesh for the density of states): 68 s on 16 vCPUs (AMD EPYC)."]}}